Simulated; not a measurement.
{"formula": "C13H15ClMoO3", "space_group": "P-1", "property": "orbital make-up of the electronic states", "method": {"name": "r²SCAN+rVV10, with Löwdin's projections of the states", "program": "our DFT code", "known_error": "In our tests on 61 crystals, our DFT code and VASP agreed within 0.05 eV on a centre and 1 point on a share nine times in ten, but another choice of orbitals often changes a share by 10 to 60% of itself, and typically moves a centre by 0.1 eV, or by 0.3 for an early metal's d and 0.7 for a metal's p."}, "notes": ["Our DFT code projects the states on free atoms' orbitals, made orthogonal by Löwdin's method, and our own script averages over energy, so counts and shares are approximate.", "A shell's centre is the mean energy of the middle 80% of its filled states, over all its element's atoms, and its marks are the means around their 10% and 90% points. Its count includes its share of the bonds, so a formally empty shell has one too.", "What a shell has below the lowest energy that is counted, as in the 2s bands of N, O and F, is left out, so its count can be short.", "Energies are from the valence-band top, and states are counted down to −12 eV. A shell may have gaps between its marks, so its centre is a mean and needn't be a level. Weight in a distant band can pull a mark far out, and the centre too.", "The shares of the highest filled and the lowest empty state are means over any states that are degenerate with them. Those within 0.3 eV can differ, since a flatter band nearby can outweigh that state.", "The rest of the states lies in shells that aren't named, such as most elements' outer s, or in no orbital, as between the atoms. Most metals' empty p shells aren't projected on, so their neighbours' counts and shares take in part of that weight.", "The remaining notes are on the crystal's structure and ground state.", "In a crystal of molecules, the gap in r²SCAN+rVV10 was typically 35 to 45% narrower than by G₀W₀ in our tests."], "values": {"filled_shells": {"Mo 4d": {"electrons_per_atom": 4.9, "centre_eV": -2.47, "lower_mark_eV": -7.1, "upper_mark_eV": 0.0}, "H 1s": {"electrons_per_atom": 0.7, "centre_eV": -5.06, "lower_mark_eV": -9.2, "upper_mark_eV": -2.9}, "C 2p": {"electrons_per_atom": 2.8, "centre_eV": -5.18, "lower_mark_eV": -8.1, "upper_mark_eV": -2.3}, "O 2p": {"electrons_per_atom": 4.4, "centre_eV": -6.44, "lower_mark_eV": -9.1, "upper_mark_eV": -3.6}, "Cl 3p": {"electrons_per_atom": 5.5, "centre_eV": -1.99, "lower_mark_eV": -3.3, "upper_mark_eV": -0.4}}, "shares_within_0.3_eV_of_the_valence_band_top_percent": {"Mo 4d": 43, "Cl 3p": 19, "C 2p": 19, "O 2p": 15, "H 1s": 1, "the rest": 3}, "shares_within_0.3_eV_of_the_conduction_band_bottom_percent": {"C 2p": 44, "Mo 4d": 19, "O 2p": 16, "Cl 3p": 11, "H 1s": 2, "the rest": 7}, "shares_of_the_highest_filled_state_percent": {"Mo 4d": 43, "C 2p": 23, "O 2p": 17, "Cl 3p": 13, "H 1s": 1, "the rest": 3}, "shares_of_the_lowest_empty_state_percent": {"C 2p": 44, "Mo 4d": 20, "O 2p": 16, "Cl 3p": 11, "H 1s": 2, "the rest": 7}}, "structure": {"cell": {"a": 6.666, "b": 8.034, "c": 14.298, "alpha": 101, "beta": 93.98, "gamma": 114.25}, "sites": [["Mo", "2i", 0.0705, 0.0572, 0.2622], ["H", "2i", -0.0031, 0.606, 0.1196], ["H", "2i", 0.0374, 0.7409, 0.032], ["H", "2i", 0.1236, 0.6092, 0.2711], ["H", "2i", 0.2168, 0.7626, 0.3878], ["H", "2i", 0.2355, 0.6604, 0.0645], ["H", "2i", 0.23, 0.0273, 0.0062], ["H", "2i", 0.2628, 0.5556, 0.7601], ["H", "2i", 0.3341, 0.2657, 0.0711], ["H", "2i", 0.3249, 0.8581, 0.5649], ["H", "2i", 0.4083, 0.7185, 0.3206], ["H", "2i", 0.412, 0.0929, 0.47], ["H", "2i", 0.3833, 0.5155, 0.6568], ["H", "2i", 0.4232, 0.6839, 0.5492], ["H", "2i", 0.5201, 0.1639, 0.0459], ["H", "2i", 0.4874, 0.4716, 0.2279], ["C", "2i", 0.0621, 0.0757, 0.6396], ["C", "2i", 0.0717, 0.2674, 0.3633], ["C", "2i", 0.121, 0.7159, 0.0924], ["C", "2i", 0.2283, 0.1323, 0.8107], ["C", "2i", 0.2447, 0.892, 0.1702], ["C", "2i", 0.2563, 0.7398, 0.3151], ["C", "2i", 0.2944, 0.9022, 0.2711], ["C", "2i", 0.3441, 0.0786, 0.1578], ["C", "2i", 0.3548, 0.1364, 0.065], ["C", "2i", 0.4233, 0.0965, 0.3206], ["C", "2i", 0.4208, 0.5866, 0.7331], ["C", "2i", 0.4495, 0.2063, 0.2509], ["C", "2i", 0.4742, 0.8342, 0.5753], ["O", "2i", 0.0865, 0.392, 0.4228], ["O", "2i", 0.1443, 0.1557, 0.5831], ["O", "2i", 0.3897, 0.2523, 0.8562], ["Cl", "2i", 0.0206, 0.7503, 0.8388]], "relaxed_in": "r²SCAN+rVV10", "starting_structure": "a measured one from the Crystallography Open Database"}, "ground_state": {"method": "r²SCAN+rVV10", "program": "our DFT code", "energy_above_hull_meV_per_atom": 171, "magnetic_order": "none"}, "notes_on_the_results": {"notes": ["The remaining notes are on the crystal's structure and ground state.", "Its volume ends 5% smaller than in the measured structure from which it began. The calculation leaves out thermal and zero-point expansion."]}, "run_times": {"this_property": ["Our DFT code, r²SCAN+rVV10 single point with density of states (66 atoms, 60 k-points, 320-point k-mesh for the density of states): 3.5 min on 16 vCPUs (AMD EPYC)."]}}